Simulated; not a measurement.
{"formula": "Ga3AlP4", "space_group": "P-43m", "property": "a dopant's or impurity's charge states, levels and formation energy", "of": {"defect": "Na on Al's site"}, "series": ["Guests on Al's site in Ga3AlP4 (P-43m)", "Na on Al's site in different crystals"], "results": {"r²SCAN": {"method": {"name": "r²SCAN supercell at one k-point, searched from several starting structures in PBEsol, corrected for its size, and set against HSE06's band edges", "program": "VASP 6.6.1 for the supercells and the alignment of the band edges, and our DFT code for the host's permittivities, gap in HSE06 and competing phases, with our own scripts for the search, the relaxations and the size correction", "known_error": "As it's run here, against 16 measured levels of s and p elements on a site (12 in Si or Ge), this method was 0.09 eV off on average, or 7% of the gap (34% at worst), where guessing mid-gap is 31% off. That passed our mark. It gave no value for 2 more. The tests of the method as it's run here weren't blind: the calculation, and our rules for which values count, were refined after results on those cases had been seen, though nothing was fitted to them. Localised holes have come out as much as 0.8 eV too deep, which for Zn in Ga₂O₃ was 108% of the measured depth. Formation energies were checked only for 8 interstitial 3d metals in Si, and were 0.43 eV (16%) from measured ones on average, and mostly too low.", "formation_energies": "They are VASP's, all shifted by under 0.01 eV, which is our DFT code's difference from it on single points at a charge of −2, each with its own elements. That is because VASP's PAW files here are lighter."}, "values": {"host_band_gap_in_HSE06_eV": 2.29, "stable_charges": null, "transition_levels": [{"charges": "+4/+2", "above_valence_band_eV": null, "below_conduction_band_eV": null}, {"charges": "+2/+1", "above_valence_band_eV": null, "below_conduction_band_eV": null}, {"charges": "+1/0", "above_valence_band_eV": 0.11, "below_conduction_band_eV": 2.17}, {"charges": "0/-1", "above_valence_band_eV": null, "below_conduction_band_eV": null}, {"charges": "-1/-2", "rests_on": "the carrier's orbital in the distorted cell without it, which avoids self-interaction", "above_valence_band_eV": 0.92, "below_conduction_band_eV": 1.37, "kind": "hole localised at the defect"}], "formation_energy_with_fermi_level_at_valence_band_top_eV": {"+4": 3.26, "+3": 3.82, "+2": null, "+1": 3.27, "0": 3.39, "-1": 3.93, "-2": 4.84}, "formation_energy_with_fermi_level_in_mid_gap_eV": 2.56, "growth_for_these_energies": {"favours_the_defect": "most", "chemical_potentials_from_elements_at_0_K_eV": {"Na": -0.71, "Al": -1.18}, "in_equilibrium_with": ["solid NaP from the Materials Project", "solid AlP from the Materials Project"]}, "unpaired_electrons": {"+4": 0, "+2": 0, "+1": 3, "0": 2, "-1": 1, "-2": 0}}, "bader_charges": {"method": "Bader's partition of r²SCAN's density in our DFT code, on VASP's structures and spins, in units of e. They are usually much smaller than formal charges.", "by_the_cell's_charge": {"+4": {"guest": 0.79, "atom_that_it_replaces": 2.21, "nearest_neighbours": [{"element": "Ga", "count": 3, "mean_charge": 0.89, "in_the_perfect_crystal": 0.92}, {"element": "P", "count": 7, "mean_charge": -0.79, "in_the_perfect_crystal": -1.24}]}, "+1": {"guest": 0.79, "atom_that_it_replaces": 2.21, "nearest_neighbours": [{"element": "P", "count": 4, "mean_charge": -0.85, "in_the_perfect_crystal": -1.24}]}, "0": {"guest": 0.79, "atom_that_it_replaces": 2.21, "nearest_neighbours": [{"element": "P", "count": 4, "mean_charge": -0.91, "in_the_perfect_crystal": -1.24}]}, "−2": {"guest": 0.78, "atom_that_it_replaces": 2.21, "nearest_neighbours": [{"element": "P", "count": 4, "mean_charge": -1.06, "in_the_perfect_crystal": -1.24}]}}}, "second_code": {"method": "Our DFT code repeated the stable states in r²SCAN as single points on VASP's structures and spins, with its own PAW files and its own energies of the elements. It then searched each for a lower electronic state, with the spin free and the atoms held. The structures, the band edges, any change in a larger supercell and any hydrogen-like estimate are taken from the first calculation, so those aren't checked. For a localised carrier only the closed shell at its structure was repeated, since its energy is taken from that.", "levels_above_valence_band": {"(+1/0)": {"VASP_eV": 0.11, "dft_eV": 0.1, "difference_as_percent_of_the_gap": -0.5}, "(−1/−2)": {"VASP_eV": 0.92, "dft_eV": 0.91, "difference_as_percent_of_the_gap": -0.6}}, "formation_energy_from_the_elements_in_mid_gap": {"VASP_eV": 3.03, "dft_eV": 3.03, "difference_as_percent": 0.1}, "search_by_charge": {"+4": "It found no state more than 0.05 eV lower.", "+1": "It found no state more than 0.05 eV lower.", "0": "It found no state more than 0.05 eV lower.", "−2": "It found no state more than 0.05 eV lower."}}}, "HSE06": {"method": {"name": "HSE06 supercell at one k-point, with the atoms relaxed from where r²SCAN left them after a search in PBEsol, and corrected for its size", "program": "Our DFT code, after the semilocal runs in VASP 6.6.1, with our own scripts for the search, the relaxations and the size correction", "known_error": "As it's run here, against 18 measured levels of s and p elements on a site (13 in Si or Ge), this method was 0.08 eV off on average, or 9% of the gap (36% at worst), and mostly too high, where guessing mid-gap is 32% off. That passed our mark. The tests of the method as it's run here weren't blind: the calculation, and our rules for which values count, were refined after results on those cases had been seen, though nothing was fitted to them. It usually binds a localised hole less deeply than the study in r²SCAN does."}, "values": {"host_band_gap_eV": 2.29, "stable_charges": null, "transition_levels": [{"charges": "+4/0", "above_valence_band_eV": null, "below_conduction_band_eV": null}, {"charges": "0/-1", "above_valence_band_eV": 0.49, "below_conduction_band_eV": 1.8}, {"charges": "-1/-2", "above_valence_band_eV": 0.82, "below_conduction_band_eV": 1.46}]}}, "DD-RSH-CAM": {"method": {"name": "DD-RSH-CAM supercell at one k-point, with the atoms relaxed from where r²SCAN left them after a search in PBEsol, and corrected for its size", "program": "Our DFT code, after the semilocal runs in VASP 6.6.1, with our own scripts for the search, the relaxations and the size correction", "known_error": "As it's run here, against 16 measured levels of s and p elements on a site (13 in Si or Ge), this method was 0.10 eV off on average, or 10% of the gap (42% at worst), and mostly too high, where guessing mid-gap is 31% off. That passed our mark. It gave no value for 2 more. The tests of the method as it's run here weren't blind: the calculation, and our rules for which values count, were refined after results on those cases had been seen, though nothing was fitted to them. Localised holes have come out over 1 eV too deep, which for Li in MgO is over 150% of the measured depth."}, "values": {"host_band_gap_eV": 2.37, "stable_charges": null, "transition_levels": [{"charges": "+4/0", "above_valence_band_eV": null, "below_conduction_band_eV": null}, {"charges": "0/-1", "above_valence_band_eV": 0.57, "below_conduction_band_eV": 1.8}, {"charges": "-1/-2", "above_valence_band_eV": 0.91, "below_conduction_band_eV": 1.47}]}}}, "formation_energy_from_the_elements_in_mid_gap": {"about": "The guest comes from its element at 0 K, and any atom that it replaces returns to its own, so no compound limits their chemical potentials. The Fermi level is in the middle of HSE06's gap, and each method has its own lowest charge there. The elements have r²SCAN's structures and magnetic orders in each method, but for weak moments and moves worth under 0.05 eV, and any change that r²SCAN found in a larger supercell is added in each. Unless it's noted otherwise, the r²SCAN and rev-vdW-DF2 values are VASP's, shifted by our DFT code's difference from it on single points in r²SCAN. The HSE06 value comes from the same code and supercells as its levels, with no dispersion forces. The rev-vdW-DF2 value comes from single points in VASP on r²SCAN's structures and spins, at each charge within 0.5 eV of the lowest in r²SCAN. HSE06's and rev-vdW-DF2's formation energies haven't been checked against measurements.", "r²SCAN": {"program": "VASP, shifted towards our DFT code", "charge": -2, "energy_eV": 3.03}, "HSE06": {"no_value": "It isn't settled in this method."}, "rev-vdW-DF2": {"program": "VASP, shifted towards our DFT code", "charge": -2, "energy_eV": 2.98}, "agreement": {"on_the_sign": "they agree", "spread_eV": 0.05, "spread_as_percent_of_the_mean_size": 2}}, "explaining_quantities": {"about": "These are for the first supercell, and the charges that came out stable, except those whose energy is only an estimate. Each functional relaxes from the last one's structure, and stops once it's predicted to gain under 8 meV more (16 in r²SCAN, after its first step), so distances may be a few hundredths of an Å off its own minimum, or still the last one's. One k-point can split bonds that should be equal, by as much as 6% for a soft centre in a narrow gap, and so a splitting of that size doesn't show a real distortion. A guest's move off its site may be false too. Orbitals are Kohn–Sham ones at the supercell's one k-point, which misses the band edges, and count from that functional's own valence-band top with no correction for the cell's charge, so they aren't transition levels. The nearest atoms needn't all be bonded.", "host_band_edges_on_r²SCAN's_structure_with_the_mean_potentials_aligned": {"r²SCAN": {"valence_band_top_eV": 0.0, "conduction_band_bottom_eV": 1.89}, "HSE06": {"conduction_band_bottom_eV": 2.03}}, "host_static_permittivity_in_r²SCAN_principal_values": [10.9, 10.9, 10.9], "r²SCAN": {"moments_and_shares": "within VASP's atomic spheres", "nearest_atoms_of_the_replaced_atom_Å": {"P": [2.36, 2.36, 2.36, 2.36]}, "by_charge": {"+4": {"is_settled": false, "nearest_atoms_Å": {"Ga": [2.51, 2.51, 2.52], "P": [2.61, 2.71, 2.72, 2.72, 2.72, 2.73, 2.74]}, "guest_off_its_site_Å": 2.45, "largest_move_of_a_host_atom_Å": 2.2, "the_cell's_moment_μB": 0, "highest_filled_orbital": {"eV": -0.74, "percent_on_the_guest": 0}, "lowest_empty_orbital": {"eV": 1.3, "percent_on_the_guest": 0}}, "+1": {"is_settled": false, "no_atom_moved_in_this_functional": true, "nearest_atoms_Å": {"P": [2.65, 2.65, 2.66, 2.71]}, "guest_off_its_site_Å": 0.28, "largest_move_of_a_host_atom_Å": 0.44, "the_cell's_moment_μB": 3, "moment_on_the_guest_μB": 0.03, "highest_filled_orbital": {"eV": -0.52, "percent_on_the_guest": 1}, "lowest_empty_orbital": {"eV": 0.1, "percent_on_the_guest": 2}}, "0": {"is_settled": false, "no_atom_moved_in_this_functional": true, "nearest_atoms_Å": {"P": [2.62, 2.62, 2.64, 2.64]}, "guest_off_its_site_Å": 0.33, "largest_move_of_a_host_atom_Å": 0.45, "the_cell's_moment_μB": 2, "moment_on_the_guest_μB": 0.02, "highest_filled_orbital": {"eV": -0.08, "percent_on_the_guest": 2}, "lowest_empty_orbital": {"eV": 0.34, "percent_on_the_guest": 3}}, "-1": {"is_settled": false, "nearest_atoms_Å": {"P": [2.58, 2.59, 2.59, 2.6]}, "guest_off_its_site_Å": 0.28, "largest_move_of_a_host_atom_Å": 0.52, "percent_of_the_trapped_carrier_on_the_guest": 3}, "-2": {"is_settled": false, "nearest_atoms_Å": {"P": [2.55, 2.55, 2.55, 2.56]}, "guest_off_its_site_Å": 0.02, "largest_move_of_a_host_atom_Å": 0.2, "the_cell's_moment_μB": 0, "highest_filled_orbital": {"eV": 0.18, "percent_on_the_guest": 2}, "lowest_empty_orbital": {"eV": 2.24, "percent_on_the_guest": 0}}}}, "HSE06": {"moments_and_shares": "Hirshfeld's and Voronoi's, in our DFT code", "nearest_atoms_of_the_replaced_atom_Å": {"P": [2.36, 2.36, 2.36, 2.36]}, "by_charge": {"+4": {"is_settled": false, "nearest_atoms_Å": {"Ga": [2.52, 2.52, 2.52], "P": [2.62, 2.7, 2.7, 2.7, 2.72, 2.72, 2.73]}, "guest_off_its_site_Å": 2.44, "largest_move_of_a_host_atom_Å": 2.18, "the_cell's_moment_μB": 0, "highest_filled_orbital": {"eV": -0.77, "percent_on_the_guest": 1}, "lowest_empty_orbital": {"eV": 1.77, "percent_on_the_guest": 0}}, "0": {"is_settled": false, "nearest_atoms_Å": {"P": [2.61, 2.62, 2.65, 2.65]}, "guest_off_its_site_Å": 0.34, "largest_move_of_a_host_atom_Å": 0.47, "the_cell's_moment_μB": 2, "moment_on_the_guest_μB": 0.09, "highest_filled_orbital": {"eV": -0.14, "percent_on_the_guest": 5}, "lowest_empty_orbital": {"eV": 0.78, "percent_on_the_guest": 8}}, "-1": {"is_settled": false, "nearest_atoms_Å": {"P": [2.57, 2.57, 2.57, 2.63]}, "guest_off_its_site_Å": 0.24, "largest_move_of_a_host_atom_Å": 0.5, "the_cell's_moment_μB": 1, "moment_on_the_guest_μB": 0.05, "highest_filled_orbital": {"eV": -0.03, "percent_on_the_guest": 5}, "lowest_empty_orbital": {"eV": 0.81, "percent_on_the_guest": 8}}, "-2": {"is_settled": false, "nearest_atoms_Å": {"P": [2.54, 2.55, 2.55, 2.55]}, "guest_off_its_site_Å": 0.02, "largest_move_of_a_host_atom_Å": 0.2, "the_cell's_moment_μB": 0, "highest_filled_orbital": {"eV": 0.08, "percent_on_the_guest": 6}, "lowest_empty_orbital": {"eV": 2.66, "percent_on_the_guest": 1}}}}, "DD-RSH-CAM": {"moments_and_shares": "Hirshfeld's and Voronoi's, in our DFT code", "nearest_atoms_of_the_replaced_atom_Å": {"P": [2.35, 2.35, 2.35, 2.35]}, "by_charge": {"+4": {"is_settled": false, "nearest_atoms_Å": {"Ga": [2.52, 2.52, 2.53], "P": [2.62, 2.69, 2.69, 2.7, 2.72, 2.72, 2.73]}, "guest_off_its_site_Å": 2.44, "largest_move_of_a_host_atom_Å": 2.17, "the_cell's_moment_μB": 0, "highest_filled_orbital": {"eV": -0.76, "percent_on_the_guest": 1}, "lowest_empty_orbital": {"eV": 1.86, "percent_on_the_guest": 0}}, "0": {"is_settled": false, "nearest_atoms_Å": {"P": [2.61, 2.61, 2.64, 2.64]}, "guest_off_its_site_Å": 0.34, "largest_move_of_a_host_atom_Å": 0.47, "the_cell's_moment_μB": 2, "moment_on_the_guest_μB": 0.09, "highest_filled_orbital": {"eV": -0.14, "percent_on_the_guest": 5}, "lowest_empty_orbital": {"eV": 0.9, "percent_on_the_guest": 8}}, "-1": {"is_settled": false, "nearest_atoms_Å": {"P": [2.56, 2.56, 2.57, 2.62]}, "guest_off_its_site_Å": 0.24, "largest_move_of_a_host_atom_Å": 0.5, "the_cell's_moment_μB": 1, "moment_on_the_guest_μB": 0.05, "highest_filled_orbital": {"eV": 0.0, "percent_on_the_guest": 5}, "lowest_empty_orbital": {"eV": 0.93, "percent_on_the_guest": 8}}, "-2": {"is_settled": false, "nearest_atoms_Å": {"P": [2.53, 2.54, 2.54, 2.54]}, "guest_off_its_site_Å": 0.03, "largest_move_of_a_host_atom_Å": 0.2, "the_cell's_moment_μB": 0, "highest_filled_orbital": {"eV": 0.1, "percent_on_the_guest": 6}, "lowest_empty_orbital": {"eV": 2.78, "percent_on_the_guest": 1}}}}}, "structure": {"host": {"relaxed_in": "r²SCAN", "relaxed_by": "our DFT code", "cell": {"a": 5.459}, "sites": [["Ga", "3c", 0, 0.5, 0.5], ["Al", "1a", 0, 0, 0], ["P", "4e", 0.25, 0.25, 0.25]], "starting_structure": "an ordered model of a disordered alloy, made by putting other elements into a structure from the Materials Project or the Crystallography Open Database and relaxing it with the learned potential PET-OMat"}, "defect_in_r²SCAN": {"supercell_vectors_Å": [[-5.459, -5.459, 5.459], [-5.459, 5.459, 5.459], [-5.459, 0.0, -10.919]], "the_16_nearest_atoms_from_the_guest_by_charge_Å": {"+4, not settled": [["Ga", -1.43, -1.46, 1.45], ["Ga", -1.44, 1.46, -1.45], ["Ga", 1.47, -1.45, -1.45], ["P", 1.51, 1.5, 1.51], ["P", 0.12, 2.71, 0.1], ["P", 0.11, 0.09, 2.71], ["P", -2.72, 0.03, 0.03], ["P", 2.72, 0.1, 0.11], ["P", 0.04, 0.03, -2.73], ["P", 0.05, -2.74, 0.03], ["Ga", -4.02, -1.36, -1.35], ["Ga", -1.31, -1.36, -4.06], ["Ga", -1.31, -4.09, -1.33], ["Al", 1.43, -4.04, 1.42], ["Al", 1.44, 1.37, -4.06], ["Al", -4.08, 1.37, 1.39]], "+1, not settled": [["P", -1.4, -1.73, 1.43], ["P", -1.35, 1.47, -1.75], ["P", 1.76, 1.45, 1.36], ["P", 1.6, -1.51, -1.58], ["Ga", -2.59, -0.07, 2.6], ["Ga", -2.58, 2.68, -0.16], ["Ga", 0.18, 2.68, 2.59], ["Ga", -2.58, -2.88, -0.22], ["Ga", 0.26, -2.88, 2.6], ["Ga", -2.57, -0.12, -2.96], ["Ga", 2.97, -0.12, 2.59], ["Ga", 0.23, 2.69, -2.95], ["Ga", 2.98, 2.69, -0.2], ["Ga", 0.19, -2.82, -2.91], ["Ga", 2.93, -2.82, -0.18], ["Ga", 2.92, -0.09, -2.89]], "0, not settled": [["P", -1.39, -1.74, 1.38], ["P", 1.4, -1.71, -1.41], ["P", 1.65, 1.28, 1.61], ["P", -1.62, 1.27, -1.65], ["Ga", -0.02, 2.44, 2.77], ["Ga", -2.79, 2.44, 0.0], ["Ga", 0.05, 2.43, -2.81], ["Ga", 2.81, 2.44, -0.06], ["Ga", -2.72, -0.38, 2.7], ["Ga", 2.74, -0.39, -2.74], ["Ga", 2.79, -0.39, 2.76], ["Ga", -2.76, -0.39, -2.8], ["Ga", -0.02, -3.07, 2.7], ["Ga", -2.7, -3.07, 0.02], ["Ga", 2.72, -3.06, -0.07], ["Ga", 0.05, -3.06, -2.73]], "-1, not settled": [["P", -1.58, 1.26, -1.61], ["P", -1.57, -1.63, 1.25], ["P", 1.26, -1.62, -1.58], ["P", 1.52, 1.49, 1.5], ["Ga", -0.21, 2.62, 2.62], ["Ga", 2.65, 2.63, -0.22], ["Ga", 2.65, -0.22, 2.63], ["Ga", -2.89, -0.24, 2.53], ["Ga", -2.89, 2.55, -0.23], ["Ga", 2.56, -0.24, -2.89], ["Ga", -0.2, 2.56, -2.91], ["Ga", -0.21, -2.94, 2.56], ["Ga", 2.58, -2.93, -0.23], ["Ga", -2.86, -0.14, -2.9], ["Ga", -2.88, -2.93, -0.12], ["Ga", -0.11, -2.93, -2.91]], "-2, not settled": [["P", 1.48, 1.47, 1.47], ["P", -1.46, -1.51, 1.44], ["P", 1.44, -1.5, -1.47], ["P", -1.47, 1.46, -1.5], ["Ga", -2.74, -0.08, 2.7], ["Ga", 0.03, 2.73, 2.72], ["Ga", 2.73, 0.02, 2.73], ["Ga", 2.73, -0.07, -2.74], ["Ga", -2.74, 2.73, -0.06], ["Ga", 2.74, 2.73, 0.02], ["Ga", -0.04, 2.73, -2.76], ["Ga", -2.74, 0.02, -2.76], ["Ga", -0.05, -2.78, 2.74], ["Ga", 2.74, -2.78, -0.07], ["Ga", -2.75, -2.79, 0.03], ["Ga", 0.04, -2.78, -2.77]]}}}, "notes": {"on all the methods": ["Charges from +4 to −2 were calculated, in a supercell of 48 atoms whose images lie 9.5 Å apart. There, at one mean-value k-point, away from Γ, VASP relaxed 75 defect structures with PBEsol, and then, with r²SCAN, the best at each charge that the defect held. A relaxation stops, often at its first step in the second functional, once it is predicted to gain under 4 meV more in the first or 8 meV in the second (16 after its first step), and that gain is counted. One that runs out of steps may have up to 50 meV left. The size correction (after Kumagai and Oba) uses a static permittivity of 10.9. Of the structures in PBEsol, 44 began from random distortions, at charges of +4, +1, 0, −1 and −2, and three of these came to no usable end. Where PBEsol left other forms near the best there, the lowest few were relaxed in r²SCAN too. Last, six in PBEsol began from the best structure of a nearby charge. That stage found no clearly lower state that is counted.", "With r²SCAN, VASP also ran the states that are stable or nearly so in a larger supercell, of 96 atoms whose images lie 13.4 Å apart, but at a charge of +1, a carrier that was held in the first cell didn't stay localised there by our test, which can be too strict. So they all keep the first cell's energies, of which that state's is less sure than usual.", "At a charge of +4 it has moved so far that it is really an interstitial beside a vacancy.", "This Na has no valence electron left to give once the defect's charge is −2, so at +4 the further holes are on the host's atoms.", "Only the nearest neighbours are listed, so longer bonds may be left out.", "Every value leaves out spin–orbit coupling, which in r²SCAN narrows the host's gap by 0.02 eV (1%).", "The host was relaxed with its symmetry kept. On a coarser k-mesh that both codes took, VASP's gap with the supercell's PAW files differs from our DFT code's in HSE06 by +0.000 eV (+0.0%), and in DD-RSH-CAM by +0.007 eV (+0.3%).", "DD-RSH-CAM's share of exact exchange comes from the electronic permittivity in r²SCAN, and wasn't made self-consistent. Fitted to the screening in the random-phase approximation on r²SCAN's bands, its inverse range is 1.25 Å⁻¹.", "The search can still miss a lower structure. In 91 settled defects of a random sample, twelve further random starting structures at each charge that they held lowered the least energy at some Fermi level by over 0.1 eV in 11, in r²SCAN's first supercell. The median of those falls was 0.4 eV (17% of the gap), and the largest 1.9 eV. Counting unstable charges too, 27 of 424 states fell by over 0.1 eV. This record's values include no such further random structures.", "To scale any error here, 0.1 eV is 4.4% of this crystal's gap in HSE06. The tests and other runs of ours that the methods' notes cite mostly used earlier builds of the programs."], "on r²SCAN": ["Aligned by the mean electrostatic potential, HSE06's valence-band top lies 0.26 eV below r²SCAN's, and its conduction-band bottom 0.14 eV above r²SCAN's, whose gap is 1.89 eV with the supercell's settings. Unless it is said below, a deep level stays put while those edges move, so its depth changes by that edge's shift.", "The level (0/−1) isn't settled, since if the localised hole comes out too deep, it comes out too near the valence band. The crossing (0/−2) doesn't depend on that, and lies 0.73 eV above the valence-band top. At the level (−1/−2) the hole is localised on a single P (one with 3 Ga and 1 Na neighbours). Its energy is taken from the orbital that it empties, in the distorted cell with that orbital filled, since r²SCAN would spread it out, and moves with the valence-band top from r²SCAN to HSE06. In our tests holes that spread this far over their neighbours came out 0.2 to 0.3 eV too deep in a cell of the usual size.", "At a charge of −2, it has 4 P at 2.55 Å, where Al had 4 P at 2.36 Å. At a charge of 0, with two unpaired electrons and 57% of the atoms' spin on two P, it has 4 P at 2.63 Å, where Al had 4 P at 2.36 Å, and lies 0.3 Å off the site. At a charge of +1, with three unpaired electrons and 67% of the atoms' spin on four P, it has 4 P at 2.65 to 2.71 Å, where Al had 4 P at 2.36 Å, and lies 0.3 Å off the site. At a charge of +4, it has 3 Ga at 2.51 Å and 7 P at 2.61 to 2.74 Å, where Al had 4 P at 2.36 Å, and lies 2.4 Å off the site, and one P atom has moved 2.2 Å towards the defect's site, and two P have formed a bond of 2.32 Å. At a charge of −1 the defect has the localised hole. 52% of its orbital is on one P. The P's 3 bonds to Ga, of 2.30 Å, lengthen by 0.05 Å, and its bond to Na, of 2.55 Å, lengthens by 0.05 Å. The P moves 0.24 Å relative to those neighbours.", "These energies put the crystal 3 meV per atom above its competing phases of other formulas, which is within the functional's error, so it is taken as level with them, which narrows the chemical potentials' range or fixes them.", "The following capture's numbers are only for information, and aren't settled, since the carrier is loosely trapped, and in an earlier test in GaN such a one's emission came out 0.8 eV too low, or 23% of its gap. At a charge of −1 the defect can capture an electron from the conduction-band bottom, which frees 1.37 eV. The atoms then move, by 2.9 amu^½ Å in mass-weighted distance, and give 0.22 eV to phonons, so the emission peaks at 1.14 eV. By the forces that set off that motion, the phonons' mean energy is 26 meV, and so the Huang–Rhys factor is 8.8. That makes the band 0.18 eV wide at half its height in the cold, and 0.26 eV at 300 K. The two states' parabolas cross 1.5 eV up, which is the classical barrier to capture without light. Any error in HSE06's gap passes into these energies.", "The closed shell at a charge of +2 came out unstable beside a stable open one, from whose structure it may not have been started. So a lower form or spin of it may have been missed, and its energy and levels aren't settled.", "These numbers aren't settled, and are only for information. The charges that came out stable are +4, +1, 0, −1 and −2. With the Fermi level at the valence-band top, the formation energy came out at 4.10 eV at a charge of +2. Counted from the valence-band top, the runs put the level (+4/+1) at 0.00 eV and the level (0/−1) at 0.54 eV.", "The size correction reaches 1.7 eV, so the energy at a charge of +4 is less sure. The level (+1/0) lies inside r²SCAN's own valence band, and would leave the gap if it moved with that edge to HSE06's. The charge −1 is stable by only 0.19 eV, which is within this method's error, so it may not be stable at all. Its structure at a charge of +2 isn't described here, and may differ by bonds that are broken or made.", "The chemical potentials rest on energies at 0 K in r²SCAN, by our DFT code, of the elements, the host and any competing phases, each relaxed within its symmetry and searched for lower magnetic states in small cells. Those phases were picked from lists of known and predicted crystals by earlier calculations and learned potentials' estimates, so one may have been missed. Unmeasured cells that seem to be only the host with a little of the guest weren't counted.", "The formation energy depends only on the difference between the two chemical potentials, and other pairs may give the same."], "on HSE06": ["Our DFT code then relaxed the perfect cell and eight of the defect's structures in HSE06, on the same lattice. The perfect cell's atoms hardly moved. The valence-band top and the gap of 2.29 eV are HSE06's by our DFT code for the crystal's own cell, whose atoms were relaxed likewise, but on a k-mesh and with its symmetry kept. That hardly changed the gap.", "The study in r²SCAN has these doubts. The closed shell at a charge of +2 came out unstable beside a stable open one, from whose structure it may not have been started. So a lower form or spin of it may have been missed, and its energy and levels aren't settled. The hybrid started only from its structures, so a level beside a charge of +2 isn't settled here either.", "At each structure's end our DFT code searched for a lower electronic state, with the net spin free. The atoms were held in that search, so it can miss a state that is lower only once they have moved. For the states that count it found none more than 0.03 eV lower.", "As the Fermi level rises through the gap, the defect's charge seems to go from +4 to 0, then −1, then −2. (+4/0) isn't settled, and came out 0.10 eV above the valence-band top and 2.18 eV below the conduction-band bottom.", "Counting from the valence-band top, the study from r²SCAN's energies, in the same gap, has (+4/+1) at 0.00 eV; (+1/0) at 0.11 eV; (0/−1) unsettled at 0.54 eV; (−1/−2) at 0.92 eV. That study's energy at a charge of −1 isn't plain r²SCAN's, whose self-interaction tends to spread a carrier. The trapped hole's energy is taken from its orbital, as calculated in the same structure without that carrier. Not all of that study's levels are settled.", "At a charge of −2, it has 4 P at 2.55 Å, where Al had 4 P at 2.36 Å. At a charge of −1, with one unpaired electron and 57% of the atoms' spin on one P, it has 4 P at 2.57 to 2.63 Å, where Al had 4 P at 2.36 Å. At a charge of 0, with two unpaired electrons and 57% of the atoms' spin on two P, it has 4 P at 2.61 to 2.65 Å, where Al had 4 P at 2.36 Å, and lies 0.3 Å off the site. At a charge of +4, it has 3 Ga at 2.52 Å and 7 P at 2.62 to 2.73 Å, where Al had 4 P at 2.36 Å, and lies 2.4 Å off the site, and one P atom has moved 2.2 Å towards the defect's site, and two P have formed a bond of 2.31 Å.", "At a charge of +2 it can rearrange, but the best such structure that was found misses being stable by 0.66 eV where it comes nearest: it has 3 Ga at 2.54 Å and 7 P at 2.62 to 2.73 Å, where Al had 4 P at 2.36 Å, and lies 2.5 Å off the site, and one P atom has moved 2.2 Å towards the defect's site, and two P have formed a bond of 2.31 Å.", "The defect's own relaxation in HSE06 gained 0.01 eV at +4, 0.01 eV at +3, 0.01 eV at +2, 0.01 eV at +1, 0.01 eV at 0, 0.02 eV at −1 and 0.01 eV at −2. With self-interaction taken out, the study in r²SCAN traps a hole 0.92 eV from the valence-band top, at a charge of −1. Methods can differ by half an eV or more on such a carrier, even on one structure.", "Of that relaxation, 0.06 eV is the correction for the cell's size, mostly for the ions' polarisation beyond it. The motion and its forces are only those within the cell. By the forces that set off that motion, the phonons' mean energy is 27 meV, and so the Huang–Rhys factor is 11. That makes the band 0.22 eV wide at half its height in the cold, and 0.31 eV at 300 K. The two states' parabolas cross 1.1 eV up, which is the classical barrier to capture without light. Any error in HSE06's gap passes into these energies. Stiff modes rule the phonons' mean energy, so the Huang–Rhys factor is a lower bound. This hybrid's light, as it's calculated here, wasn't checked against measurement.", "That near the valence-band top, and at so high a charge, (+4/0) may not lie in the gap at all, given the error of the correction for the cell's size.", "The search can miss holes that are trapped on separate anions, and the hybrid was given a further start for them only where its notes say so, on one choice of atoms. So a state with several holes may lie lower than any here, by some tenths of an eV or more, which would move or add levels on the valence band's side."], "on DD-RSH-CAM": ["Our DFT code then relaxed the perfect cell and eight of the defect's structures in DD-RSH-CAM, on the same lattice. The perfect cell's atoms moved by up to 0.01 Å, which gained 0.01 eV, and the defect's structures were given the same moves beforehand. The valence-band top and the gap of 2.38 eV are DD-RSH-CAM's by our DFT code for the crystal's own cell, whose atoms were relaxed likewise, but on a k-mesh and with its symmetry kept. That widened the gap by 0.01 eV. DD-RSH-CAM's share of exact exchange falls from 100% at short range to 11% at long range, which is the inverse of the crystal's electronic permittivity, and is half way between at 0.4 Å.", "The study in r²SCAN has these doubts. The closed shell at a charge of +2 came out unstable beside a stable open one, from whose structure it may not have been started. So a lower form or spin of it may have been missed, and its energy and levels aren't settled. The hybrid started only from its structures, so a level beside a charge of +2 isn't settled here either.", "At each structure's end our DFT code searched for a lower electronic state, with the net spin free. The atoms were held in that search, so it can miss a state that is lower only once they have moved. For the states that count it found none more than 0.03 eV lower.", "As the Fermi level rises through the gap, the defect's charge seems to go from +4 to 0, then −1, then −2. (+4/0) isn't settled, and came out 0.18 eV above the valence-band top and 2.20 eV below the conduction-band bottom.", "Counting from the valence-band top, the study from r²SCAN's energies, in HSE06's gap of 2.3 eV, has (+4/+1) at 0.00 eV; (+1/0) at 0.11 eV; (0/−1) unsettled at 0.54 eV; (−1/−2) at 0.92 eV. That puts (+4/+1) 2.28 eV, (+1/0) 2.17 eV and (−1/−2) 1.37 eV below HSE06's conduction-band bottom. That study's energy at a charge of −1 isn't plain r²SCAN's, whose self-interaction tends to spread a carrier. The trapped hole's energy is taken from its orbital, as calculated in the same structure without that carrier. Not all of that study's levels are settled.", "At a charge of −2, it has 4 P at 2.54 Å, where Al had 4 P at 2.35 Å. At a charge of −1, with one unpaired electron and 56% of the atoms' spin on one P, it has 4 P at 2.56 to 2.62 Å, where Al had 4 P at 2.35 Å. At a charge of 0, with two unpaired electrons and 56% of the atoms' spin on two P, it has 4 P at 2.61 to 2.64 Å, where Al had 4 P at 2.35 Å, and lies 0.3 Å off the site. At a charge of +4, it has 3 Ga at 2.52 Å and 7 P at 2.62 to 2.73 Å, where Al had 4 P at 2.35 Å, and lies 2.4 Å off the site, and one P atom has moved 2.2 Å towards the defect's site, and two P have formed a bond of 2.31 Å.", "At a charge of +2 it can rearrange, but the best such structure that was found misses being stable by 0.46 eV where it comes nearest: it has 3 Ga at 2.53 Å and 7 P at 2.61 to 2.73 Å, where Al had 4 P at 2.35 Å, and lies 2.5 Å off the site, and one P atom has moved 2.2 Å towards the defect's site, and two P have formed a bond of 2.31 Å.", "The defect's own relaxation in DD-RSH-CAM gained 0.02 eV at +4, 0.03 eV at +3, 0.03 eV at +2, 0.01 eV at +1, 0.02 eV at 0, 0.02 eV at −1 and 0.01 eV at −2. With self-interaction taken out, the study in r²SCAN traps a hole 0.92 eV from the valence-band top, at a charge of −1. Methods can differ by half an eV or more on such a carrier, even on one structure.", "Of that relaxation, 0.06 eV is the correction for the cell's size, mostly for the ions' polarisation beyond it. The motion and its forces are only those within the cell. By the forces that set off that motion, the phonons' mean energy is 27 meV, and so the Huang–Rhys factor is 11. That makes the band 0.21 eV wide at half its height in the cold, and 0.31 eV at 300 K. The two states' parabolas cross 1.1 eV up, which is the classical barrier to capture without light. Any error in DD-RSH-CAM's gap passes into these energies. Stiff modes rule the phonons' mean energy, so the Huang–Rhys factor is a lower bound. This hybrid's light, as it's calculated here, wasn't checked against measurement.", "That near the valence-band top, and at so high a charge, (+4/0) may not lie in the gap at all, given the error of the correction for the cell's size.", "The search can miss holes that are trapped on separate anions, and the hybrid was given a further start for them only where its notes say so, on one choice of atoms. So a state with several holes may lie lower than any here, by some tenths of an eV or more, which would move or add levels on the valence band's side."]}, "run_times": ["HSE06 single point, with a search for lower states, in our DFT code, 2 runs (48 atoms): 39 to 96 s each on 8 vCPUs (AMD EPYC).", "HSE06 relaxation, with a search for lower states, in our DFT code, 9 runs (48 atoms): 35 to 595 s each on 8 vCPUs (AMD EPYC, Intel Xeon).", "HSE06 band edges of the host in our DFT code (8 atoms): 6 s on 16 vCPUs (AMD EPYC).", "HSE06 relaxation of the host's own cell in our DFT code (8 atoms): 9 s on 8 vCPUs (AMD EPYC).", "HSE06 band edges of the host in our DFT code (8 atoms): 7 s on 8 vCPUs (AMD EPYC).", "DD-RSH-CAM single point, with a search for lower states, in our DFT code, 2 runs (48 atoms): 48 to 88 s each on 8 vCPUs (AMD EPYC).", "DD-RSH-CAM relaxation, with a search for lower states, in our DFT code, 9 runs (48 atoms): 55 to 695 s each on 8 vCPUs (AMD EPYC, Intel Xeon).", "DD-RSH-CAM band edges of the host in our DFT code (8 atoms): 7 s on 16 vCPUs (AMD EPYC).", "DD-RSH-CAM relaxation of the host's own cell in our DFT code (8 atoms): 35 s on 8 vCPUs (Intel Xeon).", "DD-RSH-CAM band edges of the host in our DFT code (8 atoms): 15 s on 8 vCPUs (AMD EPYC).", "HSE06 single point of a reference in our DFT code, 2 runs (1 atoms): 11 to 14 s each on 8 vCPUs (AMD EPYC).", "r²SCAN single point, with a search for lower states, in our DFT code, 6 runs (48 atoms): 23 to 66 s each on 8 vCPUs (AMD EPYC, Intel Xeon).", "r²SCAN single point of a reference in our DFT code, 2 runs (1 atoms): 6 to 7 s each on 8 vCPUs (AMD EPYC, Intel Xeon)."]}